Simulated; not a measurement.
{"formula": "Ti2C", "space_group": "P-3m1", "property": "orbital make-up of the electronic states", "method": {"name": "r²SCAN, with Löwdin's projections of the states", "program": "our DFT code", "known_error": "In our tests on 61 crystals, our DFT code and VASP agreed within 0.05 eV on a centre and 1 point on a share nine times in ten, but another choice of orbitals often changes a share by 10 to 60% of itself, and typically moves a centre by 0.1 eV, or by 0.3 for an early metal's d and 0.7 for a metal's p."}, "notes": ["Our DFT code projects the states on free atoms' orbitals, made orthogonal by Löwdin's method, and our own script averages over energy, so counts and shares are approximate.", "A shell's centre is the mean energy of the middle 80% of its filled states, over all its element's atoms, and its marks are the means around their 10% and 90% points. Its count includes its share of the bonds, so a formally empty shell has one too.", "Energies are from the Fermi level, and states are counted down to −17 eV. A shell may have gaps between its marks, so its centre is a mean and needn't be a level. Weight in a distant band can pull a mark far out, and the centre too.", "Densities of states are of both spins, and are converged to about 5%, except beside narrow peaks and in dips. Those at the Fermi level are averaged over about 0.1 eV, so beside a steep edge they take in its tail.", "The rest of the states lies in shells that aren't named, such as most elements' outer s, or in no orbital, as between the atoms. Most metals' empty p shells aren't projected on, so their neighbours' counts and shares take in part of that weight."], "caution": "The crystal's structure or ground state is in some doubt; see the notes after the results.", "values": {"filled_shells": {"Ti 3d": {"electrons_per_atom": 2.8, "centre_eV": -1.97, "lower_mark_eV": -5.9, "upper_mark_eV": -0.4}, "C 2p": {"electrons_per_atom": 3.4, "centre_eV": -3.45, "lower_mark_eV": -4.8, "upper_mark_eV": -2.2}}, "states_at_the_fermi_level_per_eV_per_atom": 0.58, "mean_states_per_eV_per_atom_in_ranges_from_the_fermi_level": {"−1.5 to 0 eV": 0.81, "−0.3 to 0 eV": 0.56, "0 to 0.3 eV": 1.05, "0 to 1.5 eV": 0.64}, "shares_at_the_fermi_level_percent": {"Ti 3d": 85, "C 2p": 5, "the rest": 10}, "states_at_the_fermi_level_per_eV_per_atom_of_its_element": {"Ti 3d": 0.74, "C 2p": 0.081}}, "structure": {"cell": {"a": 3.059, "c": 4.915}, "sites": [["Ti", "2d", "1/3", "2/3", 0.2359], ["C", "1a", 0, 0, 0]], "relaxed_in": "r²SCAN", "starting_structure": "a calculated one from the Alexandria database"}, "ground_state": {"method": "r²SCAN", "program": "our DFT code", "energy_above_hull_meV_per_atom": 53, "magnetic_order": "none"}, "notes_on_the_results": {"notes": ["Within 1.5 eV of the Fermi level the density of states, per eV and atom and averaged over about 0.1 eV, is highest (1.33) at −0.75 eV. It stays above half of that from −1.48 to −0.33 eV. Within 1.5 eV of the Fermi level it is lowest (0.27) at +0.85 eV.", "The remaining notes are on the crystal's structure and ground state.", "Another structure of this formula, one from the Materials Project in space group Fd-3m, lies 47 meV per atom below the crystal."]}, "run_times": {"this_property": ["Our DFT code, r²SCAN single point with density of states (3 atoms, 1,183 k-points, 8,750-point k-mesh for the density of states): 13 s on 4 vCPUs (AMD EPYC)."]}}